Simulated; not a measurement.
{"formula": "Pu2O3", "space_group": "P-3m1", "property": "a calculation that gave no result", "of": {"calculation": "the electrons' response", "settings": {"functional": "hse06"}}, "method": {"name": "the electrons' response in HSE06, for the crystal as relaxed in r²SCAN", "program": "dft"}, "notes": ["The remaining notes are on the crystal's structure and ground state.", "A real form can lie above another if it is made at high pressure or temperature. DFT can also misrank two forms, as r²SCAN puts rutile above anatase, and hcp Co above bcc.", "A partly filled 5f shell has several states in r²SCAN, and a calculation can end in one that is up to 0.1 eV per atom above the lowest, with another gap and another ranking of the magnetic orders.", "r²SCAN puts the filled 5f levels of plutonium too high and the empty ones too low, so the real gap may be much wider than r²SCAN's, as it was by 1.5 to 2 eV in our tests of three dioxides.", "r²SCAN can choose the wrong magnetic order, or give one to a crystal that really has none."], "caution": "The crystal's structure or ground state is in some doubt; see the notes after the results.", "structure": {"cell": {"a": 3.825, "c": 5.885}, "sites": [["Pu", "2d", "1/3", "2/3", 0.2408], ["O", "1a", 0, 0, 0], ["O", "2d", "1/3", "2/3", 0.6453]], "relaxed_in": "r²SCAN", "starting_structure": "a measured one from the Crystallography Open Database"}, "ground_state": {"method": "r²SCAN", "program": "dft", "energy_above_hull_meV_per_atom": 54, "magnetic_order": "ferromagnetic", "kind_of_order_is_decided_in_this_method": false}, "notes_on_the_results": {"notes": ["The electrons, or their response, did not reach self-consistency.", "The remaining notes are on the crystal's structure and ground state.", "The crystal lies 54 meV per atom above another structure of this formula, one from the Materials Project in space group Ia-3.", "The ground state's moments on plutonium are the spins alone, without the orbital moments that spin–orbit coupling brings. The real moments on plutonium, and their order, may be quite different, or they may vanish.", "A distortion to a lower symmetry strains the crystal by up to 0.4% and shifts atoms by up to 0.03 Å, which is averaged out in the structure that is given."]}, "run_times": {"this_calculation": ["HSE06 single point (20 atoms, 36 k-points, spin-polarised): 22 min on 16 vCPUs (Intel Xeon).", "HSE06 DFPT permittivity and Born charges with their ground state, stopped by an error, 2 runs (20 atoms, 36 k-points, spin-polarised): 26 to 27 min each on 32 vCPUs (Intel Xeon).", "Together these used 34 vCPU-hours."]}}